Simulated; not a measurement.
{"material": "amorphous C₇₉B₁₂H₉ at 2.801 g/cm³", "family": "covalent amorphous films", "design": {"base": "C", "second": "H", "second_percent": 9, "third": "B", "third_percent": 12, "fourth": null, "fourth_percent": 0, "packing": 89}, "nominal_atomic_percent": {"B": 12.0, "C": 79.0, "H": 9.0}, "method": "One cell of this glass, which learned potentials quenched from the melt and DFT then relaxed. One cell's values scatter about the glass's. Springs hindered gas molecules from forming while it was hot, and where there is Si they also hinder any O from bonding to C or H. The density is an input. So fast a quench leaves far more dangling bonds than a real film has, and the composition may really crystallise or unmix. VASP then calculated the cells in r²SCAN+rVV10 at one k-point, without spin. A cell counts as relaxed if no force is over 0.15 eV/Å. A learned potential proposes how the ions follow a strain or a field, and directions in which it slides are pinned. That can leave one cell's modulus a fifth too high. The moduli are Voigt's averages, an upper bound. Neighbours are counted within 0.4 Å of the sum of their covalent radii but not across four-membered rings, and their means are over the atoms other than hydrogen. The mean bond length averages each kind of bond's median, and leaves out bonds to hydrogen. The formation energy is from the elements' crystals and molecules, whose runs had their own cutoff and k-meshes, with no correction. The electrons' responses are plain r²SCAN's. The spectrum is of independent electrons on a finer mesh, with the empty bands raised by HSE06's shift. The index is at 633 nm, from ε∞ in a finite field, with that spectrum's dispersion. A defect's absorption can pull a cell's index below √ε∞.", "check_against_measurements": {"summary": "Against measurements on deposited films, at their measured densities, this method's mean error, and its root-mean-square error in a change, were: Young's modulus 15% high and 31% (9 cases, and 4 with no value); index 31% high and 76% (10 cases, and 7 with no value); dielectric constant κ 4% low and 23% (13 cases, and 1 with no value). Over amorphous materials of all sorts, they were 1% high and 2% for 50 bond lengths, and 1% high and 13% for 53 coordination numbers. The index did no better than predicting no change. No formation energy or thermal conductivity was compared.", "properties": {"Young's modulus": {"bar": "missed, with an error in a change of 31%, against a bar of 22% and 143% for predicting no change", "least_change_taken_as_resolved": "37%"}, "dielectric constant κ": {"bar": "missed, with an error in a change of 23%, against a bar of 15% and 40% for predicting no change", "least_change_taken_as_resolved": "27%"}, "mean bond length": {"bar": "missed, with an error in a change of 2.7% among films, against a bar of 2% and 22% for predicting no change", "least_change_taken_as_resolved": "4%"}, "mean coordination number": {"bar": "missed, with an error in a change of 13% (15% among films), against a bar of 10% and 69% for predicting no change", "least_change_taken_as_resolved": "17%"}}, "failed": {"refractive index": "an error in a change of 76%, against a bar of 3.5% and 18% for predicting no change"}}, "atoms_in_the_cell": {"B": 13, "C": 83, "H": 9}, "density_g_per_cm3": 2.801, "youngs_modulus_gpa": 447.902, "mean_coordination": 3.615, "mean_bond_length_angstrom": 1.519, "formation_energy_ev_per_atom": 0.545, "pressure_gpa": 17.587, "bulk_modulus_gpa": 302.707, "shear_modulus_gpa": 178.676, "hse06_gap_between_levels_at_gamma_ev": 0.477, "failures": ["It gave no response to a field. Its ε∞ was very uneven or far too large, as a level in the gap can make it, and is left out."], "structure_from_the_learned_potential": {"cubic_cell_side_angstrom": 8.792, "positions_angstrom": {"B": [[4.483, 5.728, 4.237], [0.025, 4.592, 6.23], [4.288, 5.856, 6.863], [4.442, 1.395, 5.122], [1.246, 2.179, 4.561], [0.638, 1.926, 6.817], [6.576, 6.814, 3.464], [3.904, 3.033, 8.367], [2.827, 8.535, 0.417], [8.456, 0.83, 1.05], [6.352, 2.622, 3.436], [2.332, 3.547, 1.793], [7.193, 2.388, 5.349]], "C": [[5.791, 7.963, 2.502], [8.48, 6.483, 2.175], [0.795, 0.997, 5.459], [5.037, 2.843, 0.677], [8.371, 0.143, 5.041], [2.206, 3.411, 4.863], [2.685, 8.451, 1.949], [5.052, 5.937, 1.057], [6.32, 0.474, 2.032], [0.537, 5.408, 8.346], [3.665, 5.27, 5.561], [1.567, 5.926, 4.366], [2.579, 6.299, 5.463], [3.9, 7.272, 3.872], [7.297, 8.084, 7.716], [5.412, 1.544, 2.757], [1.447, 4.45, 4.406], [4.468, 2.245, 1.86], [6.489, 4.723, 6.682], [8.503, 3.371, 0.697], [3.414, 3.822, 5.596], [1.17, 1.391, 1.106], [7.756, 0.769, 2.505], [8.449, 8.592, 3.526], [5.865, 0.712, 0.511], [4.746, 8.43, 7.269], [2.205, 3.133, 8.543], [5.456, 5.128, 7.488], [7.11, 0.815, 5.561], [4.028, 0.726, 6.496], [1.364, 5.832, 0.582], [1.177, 2.954, 0.911], [3.638, 5.698, 1.184], [6.611, 4.782, 5.154], [1.773, 0.722, 8.64], [3.061, 8.776, 5.718], [4.764, 0.785, 3.82], [0.961, 6.095, 1.881], [3.57, 7.48, 5.317], [7.675, 4.194, 7.216], [8.124, 2.946, 6.533], [3.825, 7.807, 8.297], [1.923, 6.512, 6.775], [0.027, 2.728, 3.756], [4.824, 8.249, 3.44], [7.733, 2.123, 3.142], [4.004, 3.11, 6.772], [8.408, 8.418, 8.669], [5.806, 5.348, 0.03], [7.338, 6.276, 1.39], [2.054, 6.118, 2.873], [2.027, 1.893, 7.679], [8.018, 1.794, 7.572], [8.587, 7.483, 5.778], [0.964, 5.446, 7.074], [6.052, 3.366, 4.789], [1.052, 7.772, 6.678], [8.162, 4.553, 8.57], [3.124, 2.261, 2.082], [0.021, 6.427, 4.628], [7.717, 2.175, 0.218], [6.062, 0.073, 7.935], [3.059, 4.954, 2.313], [6.257, 2.146, 0.41], [7.157, 5.391, 0.387], [7.308, 7.251, 6.512], [2.228, 1.069, 2.254], [3.109, 6.534, 7.755], [5.968, 6.054, 4.65], [1.72, 0.032, 5.867], [8.119, 5.0, 4.864], [6.12, 7.0, 5.778], [2.723, 5.969, 0.228], [4.842, 7.345, 6.251], [4.707, 2.924, 5.446], [0.829, 8.446, 8.059], [0.11, 4.064, 4.114], [3.434, 1.848, 7.192], [2.836, 7.382, 2.863], [6.018, 6.657, 1.892], [8.128, 7.101, 3.447], [7.092, 0.777, 7.051], [4.228, 4.626, 3.169]], "H": [[4.044, 3.689, 3.638], [0.718, 8.63, 3.303], [8.108, 3.652, 1.666], [4.79, 0.637, 0.643], [4.556, 7.349, 0.179], [1.79, 1.137, 3.269], [6.261, 0.333, 5.116], [1.981, 3.998, 7.942], [5.089, 4.457, 2.528]]}}, "structure_relaxed_by_dft": {"cubic_cell_side_angstrom": 8.792, "positions_angstrom": {"B": [[4.449, 5.739, 4.226], [0.025, 4.519, 6.194], [4.249, 5.869, 6.893], [4.55, 1.383, 5.137], [1.265, 2.179, 4.568], [0.663, 1.912, 6.822], [6.588, 6.933, 3.549], [3.947, 2.952, 8.298], [2.775, 8.538, 0.382], [8.485, 0.809, 1.044], [6.362, 2.639, 3.407], [2.311, 3.558, 1.787], [7.255, 2.38, 5.266]], "C": [[5.777, 7.935, 2.539], [8.412, 6.46, 2.182], [0.812, 1.009, 5.446], [5.053, 2.768, 0.624], [8.402, 0.144, 5.023], [2.207, 3.423, 4.854], [2.648, 8.426, 1.923], [4.987, 5.904, 1.076], [6.333, 0.449, 2.029], [0.472, 5.392, 8.324], [3.599, 5.289, 5.589], [1.53, 5.955, 4.353], [2.533, 6.328, 5.457], [3.825, 7.303, 3.893], [7.296, 8.115, 7.678], [5.426, 1.564, 2.754], [1.421, 4.471, 4.342], [4.503, 2.273, 1.841], [6.515, 4.788, 6.67], [8.504, 3.348, 0.691], [3.211, 3.922, 5.706], [1.184, 1.395, 1.095], [7.766, 0.762, 2.491], [8.484, 8.606, 3.51], [5.885, 0.666, 0.513], [4.735, 8.426, 7.272], [2.251, 3.138, 8.554], [5.421, 5.14, 7.503], [7.138, 0.836, 5.523], [4.056, 0.738, 6.49], [1.293, 5.831, 0.575], [1.179, 2.952, 0.921], [3.577, 5.644, 1.174], [6.619, 4.811, 5.141], [1.793, 0.757, 8.624], [3.055, 8.768, 5.785], [4.721, 0.799, 3.798], [0.907, 6.066, 1.879], [3.542, 7.49, 5.344], [7.584, 4.14, 7.236], [8.144, 2.996, 6.476], [3.787, 7.818, 8.292], [1.873, 6.504, 6.769], [0.045, 2.718, 3.778], [4.75, 8.276, 3.435], [7.758, 2.123, 3.139], [4.031, 3.135, 6.623], [8.417, 8.407, 8.646], [5.755, 5.28, 0.052], [7.267, 6.233, 1.419], [2.021, 6.107, 2.859], [2.032, 1.927, 7.659], [8.067, 1.785, 7.543], [8.582, 7.504, 5.751], [0.918, 5.415, 7.053], [6.08, 3.409, 4.765], [1.032, 7.762, 6.661], [8.113, 4.512, 8.583], [3.146, 2.277, 2.045], [0.012, 6.437, 4.624], [7.754, 2.144, 0.19], [6.062, 0.068, 7.919], [2.992, 4.939, 2.344], [6.297, 2.096, 0.376], [7.099, 5.335, 0.408], [7.299, 7.266, 6.47], [2.301, 1.081, 2.253], [3.071, 6.526, 7.762], [5.937, 6.047, 4.611], [1.723, 0.035, 5.897], [8.113, 5.034, 4.865], [6.114, 7.022, 5.752], [2.68, 5.928, 0.224], [4.821, 7.311, 6.27], [4.957, 2.81, 5.503], [0.827, 8.439, 8.032], [0.107, 4.097, 4.072], [3.476, 1.883, 7.18], [2.778, 7.394, 2.853], [5.924, 6.661, 1.829], [8.12, 7.124, 3.45], [7.093, 0.788, 7.024], [4.188, 4.622, 3.189]], "H": [[4.035, 3.678, 3.682], [0.752, 8.637, 3.27], [8.115, 3.601, 1.674], [4.813, 0.593, 0.636], [4.511, 7.371, 0.171], [1.857, 1.156, 3.276], [6.28, 0.358, 5.08], [2.073, 4.048, 8.008], [5.048, 4.443, 2.538]]}}, "run_times": ["melt and quenches on learned NEPs in LAMMPS, and an anneal on PET-MAD-S 1.6, 6 runs (104 to 106 atoms): 3,708 to 6,597 s each on 4 vCPUs (AMD EPYC, Intel Xeon).", "r²SCAN+rVV10 relaxation in VASP, 6 runs (104 to 106 atoms): 265 to 640 s each on 16 vCPUs (AMD EPYC).", "r²SCAN response to a field in VASP, with no result, 3 runs: 47 to 2,070 s each on 16 vCPUs (AMD EPYC, Intel Xeon).", "r²SCAN+rVV10 elastic constants in VASP, 6 runs (104 to 106 atoms): 656 to 1,146 s each on 16 vCPUs (AMD EPYC).", "HSE06 levels in VASP, 4 runs (105 to 106 atoms): 40 to 67 s each on 16 vCPUs (AMD EPYC, Intel Xeon).", "r²SCAN optical spectrum in VASP, 4 runs (105 to 106 atoms): 176 to 325 s each on 16 vCPUs (AMD EPYC, Intel Xeon).", "r²SCAN response to a field in VASP (105 atoms): 1,116 s on 16 vCPUs (Intel Xeon).", "r²SCAN+rVV10 force constants in VASP (105 atoms): 445 s on 16 vCPUs (AMD EPYC)."]}